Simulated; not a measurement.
{"formula": "KCaAsS4", "space_group": "P2_1/m", "property": "effective masses", "method": {"name": "r²SCAN+rVV10 without spin–orbit coupling or phonons, as the bare bands' conductivity masses, averaged over each edge's carriers at 300 K", "program": "The DFT code and BoltzTraP2 26.3.1", "known_error": "In our tests against HSE06 with spin–orbit coupling, r²SCAN's mean masses were 8% off for the electrons of 12 semiconductors and 13% off for the holes of nine, which were mostly too light."}, "notes": ["A carrier's mass is the harmonic mean over directions.", "The distance to the next band is the least at one k-point, among the states within 0.1 eV of the edge.", "Coordinates of k are in the reciprocal axes of the conventional cell.", "The remaining notes are on the crystal's structure and ground state.", "The gap in r²SCAN+rVV10 is typically 20 to 30% too narrow, by our tests."], "structure": {"cell": {"a": 6.581, "b": 6.675, "c": 8.479, "beta": 107.31}, "sites": [["K", "2e", 0.2386, 0.25, 0.4371], ["Ca", "2e", 0.2664, 0.25, 0.946], ["As", "2e", 0.7157, 0.25, 0.8176], ["S", "2e", 0.9097, 0.25, 0.0728], ["S", "2e", 0.9108, 0.25, 0.6536], ["S", "4f", 0.4991, 0.004, 0.2254]], "relaxed_in": "r²SCAN+rVV10", "starting_structure": "a calculated one from the Open Quantum Materials Database"}, "values": {"electron_mass_mₑ": 0.94, "electron_masses_by_direction_mₑ": {"along b": 0.48, "at 11° from the normal to the ab plane": 1.6, "at 11° from a": 2.0}, "electron_density_of_states_mass_mₑ": 1.0, "effective_density_of_conduction_states_at_300_K_per_cm3": 2.7e+19, "conduction_bottom_at": "zone-boundary point k = (0.5, 0, 0)", "distance_to_the_next_conduction_band_eV": 0.14, "hole_mass_mₑ": 1.4, "hole_masses_by_direction_mₑ": {"along b": 0.56, "at 9° from the normal to the ab plane": 4.6, "at 9° from a": 7.9}, "hole_density_of_states_mass_mₑ": 2.1, "effective_density_of_valence_states_at_300_K_per_cm3": 7.7e+19, "valence_top_at": "Γ", "distance_to_the_next_valence_band_eV": 0.02}, "ground_state": {"method": "r²SCAN+rVV10", "program": "dft", "energy_above_hull_meV_per_atom": 0, "magnetic_order": "none"}, "run_times": {"this_property": ["r²SCAN+rVV10 single point with band energies, 5 runs (14 atoms, 24 k-points): from 8 s (bands at 50 k-points) to 21 s (bands at 256 k-points) on 16 vCPUs (Intel Xeon), summing to 77 s.", "BoltzTraP2, band interpolation and Boltzmann transport (14 atoms, 7 bands, 466 irreducible k-points): 5 s on 4 vCPUs (Intel Xeon).", "Together these used 21 vCPU-minutes."]}}